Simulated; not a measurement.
{"formula": "Li2AuTl", "space_group": "F-43m", "property": "electron–phonon coupling and superconductivity", "method": {"name": "An attempt at harmonic phonons and their coupling to the electrons by linear response in r²SCAN, without spin–orbit coupling", "program": "dft", "known_error": "In our tests, several metals that have been made had an imaginary phonon in PBEsol, and of the 48 that didn't, three had one in r²SCAN."}, "notes": ["The remaining notes are on the crystal's structure and ground state.", "A real form can lie above another if it is made at high pressure or temperature. DFT can also misrank two forms, as r²SCAN puts rutile above anatase, and hcp Co above bcc."], "caution": "The crystal's structure or ground state is in some doubt; see the notes after the results.", "structure": {"cell": {"a": 6.584}, "sites": [["Li", "4a", 0, 0, 0], ["Li", "4c", 0.25, 0.25, 0.25], ["Au", "4b", 0.5, 0.5, 0.5], ["Tl", "4d", 0.75, 0.75, 0.75]], "relaxed_in": "r²SCAN", "starting_structure": "a measured one from the Crystallography Open Database"}, "values": {"electron_phonon_coupling_lambda": null, "superconducting_temperature_K": null}, "ground_state": {"method": "r²SCAN", "program": "dft", "energy_above_hull_meV_per_atom": 6, "magnetic_order": "none"}, "notes_on_the_results": {"notes": ["No value is given. In r²SCAN it has an imaginary harmonic phonon, of 2.7i meV at q = (1, 0, 0) in the reciprocal axes of the cell that is given. The crystal may distort, or be held by its atoms' own motion, or the functional may be wrong. A mode this small can also come from too few k-points. Over the two modes of that frequency, Li has 55% of the atoms' mean square displacement, Au 23% and Tl 21%. Of the mean square motion between Li and its nearest neighbours (Li, Tl and Au), 4% is along the bonds and the rest across them. There were 2 runs, in which the phonons' mesh, the k-points and the Fermi surface's mesh stood for supercells of the following widths. At 14, 42 and 121 Å, a calculated phonon was imaginary, at 1.4i meV. At 19, 56 and 140 Å, a calculated phonon was imaginary, at 2.7i meV. Spin–orbit coupling is left out, which may matter with Au and Tl.", "The remaining notes are on the crystal's structure and ground state.", "Another structure of this formula, one from the Materials Project in space group Fm-3m, lies 6 meV per atom below the crystal."]}, "run_times": {"this_property": ["r²SCAN single point (4 atoms, 5×5×5 k-mesh): 3 s on 4 vCPUs (AMD EPYC).", "r²SCAN relaxation, 2 runs (4 atoms, 4 steps): 5 s (8×8×8 k-mesh) and 7 s (14×14×14 k-mesh) on 4 vCPUs (AMD EPYC).", "r²SCAN DFPT electron–phonon coupling with its ground state, Boltzmann resistivity and Eliashberg equations, completed despite an imaginary phonon (4 atoms, 9×9×9 k-mesh, 3×3×3 q-mesh, 26×26×26 fine k- and q-mesh): 3.2 min on 16 vCPUs (AMD EPYC).", "r²SCAN DFPT electron–phonon coupling with its ground state, Boltzmann resistivity and Eliashberg equations, stopped early after an imaginary phonon (4 atoms, 12×12×12 k-mesh, 4×4×4 q-mesh): 46 s on 60 vCPUs (AMD EPYC).", "Together these used 98 vCPU-minutes."]}}